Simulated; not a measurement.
{"formula": "NpI3", "space_group": "Cmcm", "property": "altermagnetism and spin splitting", "method": {"name": "r²SCAN+rVV10", "program": "dft", "known_error": "Its classing of a given order agreed with a second analysis for all 137 antiferromagnets in our tests, so it is as sure as the calculated order and structure."}, "notes": ["The values leave out spin–orbit coupling.", "The remaining notes are on the crystal's structure and ground state.", "A partly filled 5f shell has several states in r²SCAN, and a calculation can end in one that is up to 0.1 eV per atom above the lowest, with another gap and another ranking of the magnetic orders.", "The moments on neptunium are the spins alone, without the orbital moment, which opposes the spin and is usually as large or larger. The real moments on neptunium, and their order, may be quite different, or they may vanish.", "r²SCAN puts the filled 5f levels of neptunium too high and the empty ones too low, so the real gap may be much wider than r²SCAN's, as it was by 1.5 to 2 eV in our tests of three dioxides.", "With spin–orbit coupling a gap in r²SCAN+rVV10 is usually too narrow, so it needn't be nearer the real one than the gap without.", "r²SCAN+rVV10 can choose the wrong magnetic order, or give one to a crystal that really has none."], "caution": "The crystal's structure or ground state is in some doubt; see the notes after the results.", "structure": {"cell": {"a": 4.316, "b": 14.059, "c": 9.961}, "sites": [["Np", "4c", 0, 0.2406, 0.25], ["I", "4c", 0, 0.5789, 0.25], ["I", "8f", 0, 0.146, 0.5659]], "relaxed_in": "r²SCAN+rVV10", "starting_structure": "a calculated one from the Materials Project"}, "values": {"is_altermagnet": false, "largest_spin_moment_within_a_sphere_μB": 3.86}, "ground_state": {"method": "r²SCAN+rVV10", "program": "dft", "energy_above_hull_meV_per_atom": 0, "magnetic_order": "antiferromagnetic"}, "notes_on_the_results": {"notes": ["In the calculated order, spins are parallel out to 4.32 Å, and opposed in half of the Np–Np pairs at 5.43 Å and in none at 7.35 Å. The real crystal's pattern can be another.", "It isn't an altermagnet, since a translation takes one spin's atoms to the other's, which makes the two spins' bands the same at every k-point. None of the orders that were searched is one.", "The remaining notes are on the crystal's structure and ground state.", "In its magnetic order, a distortion strains the crystal by up to 0.2% and shifts atoms by up to 0.01 Å, which is averaged out in the structure that is given.", "The ground state's band edges weren't searched for again with spin–orbit coupling, so its gap with that may be too wide."]}}